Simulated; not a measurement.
{"material": "amorphous SiO₂/largely crystalline HfO₂ with an oxide layer of 50% Ag and 50% Ge", "family": "dipole layers between amorphous silica and largely crystalline hafnia", "design": {"dopant": "Ag", "codopant": "Ge", "share": 50}, "added_cations_1e14_per_cm2": {"Ag": 3.63, "Ge": 3.63}, "method": "Learned potentials made this structure. NEP89 quenched the two films, and PET-MAD relaxed them, and then, with every mass set to 25 u, melted the middle of the stack at 5000 K, held it at 3200 K for 4.5 ps, cooled it to 1400 K in 9 ps and then to 100 K, and relaxed it. r²SCAN at 500 eV (PAW, Γ point, dipole correction) then relaxed it for up to 12 steps, towards 0.12 eV/Å. Atoms tagged 0 stayed where the potentials put them, and those tagged 2 moved as one body. The undoped stacks' and crystalline oxides' values were calculated beforehand in the DFT code, with the same PAW files. A threshold shift is the vacuum step of a blank, which is the same stack with a layer of HfO₂, less this stack's.", "check_against_measurements": "This method missed its check: for six elements, differences between mean shifts were 0.32 V off, where 0.25 was allowed and predicting no change gives 0.44. That supports a large change's direction, and not its size. The other quantities are unchecked. No measured shift was compared for Ag. No measured shift was compared for Ge.", "limits": "There is no silicon channel, gate metal or fixed charge, and the layer was put at the interface by hand. The potentials have no explicit long-range electrostatics. PET-MAD's energies favour large dipoles more than r²SCAN's do, so it probably exaggerates differences between layers. The slab's free faces can set its gap. The melt's height is fixed by an assumed volume for each oxide, which the added thickness mostly repeats.", "note": "This is one small glass. Its step scatters from glass to glass by 0.6 to 1.2 V, depending on the layer, so only the mean of many is a prediction. A state's shares are as the DFT code divides it among the atoms, and another division would give other shares.", "zero_of_the_shifts": "The blank only adds HfO₂ to HfO₂, which should shift nothing, yet its vacuum step lies 0.26 ± 0.05 V from that of the stack with no layer, for an unknown cause. So the zero of these shifts is unsure by about that much, and those from the blank were mostly more negative than the measured ones.", "threshold_shift_of_all_cells_V": {"mean": -0.768, "standard_error": 0.079, "cells": 123, "mean_from_the_stack_with_no_layer": -0.512}, "r2SCAN": {"vacuum_step_hafnia_less_silica_eV": -2.404, "slab_gap_eV": 1.309, "highest_filled_state_shares": {"Si": 0.03, "O": 0.39, "Hf": 0.0, "Ge": 0.0, "Ag": 0.58}, "lowest_empty_state_shares": {"Si": 0.01, "O": 0.51, "Hf": 0.09, "Ge": 0.27, "Ag": 0.12}, "threshold_shift_V": 0.571, "largest_force_left_eV_per_angstrom": 0.095, "dopants": {"Ag": {"effective_coordination_number": 2.94, "oxygen_bond_angstrom": 2.263, "share_of_its_oxygens_on_Si": 0.3, "share_of_its_oxygens_on_Hf": 0.6}, "Ge": {"effective_coordination_number": 4.15, "oxygen_bond_angstrom": 1.785, "share_of_its_oxygens_on_Si": 0.33, "share_of_its_oxygens_on_Hf": 0.6}}, "Si_O_Si_bridges": 42, "oxygens_on_one_Si": 12, "O_O_bonds": 0}, "structure_from_the_learned_potentials": {"cell_angstrom": [10.5, 10.5, 29.0], "elements": "Si O O O O Si O Si O O O O O O O O Si O O O O Si Si O Si Si Si Si O O O O O O O O O Si O O O Si Si O O O Si O Si Si Si Si O O Si O O O O O O O Si Si O O Si Si O Si O O Hf O O O Hf O O Hf O Hf Hf Hf O O O Hf Hf Hf O O O O O O O O O O O Hf O Hf Hf O O O Hf Hf O Hf O Hf O O O O O Hf Hf O O O O O Hf O O O O Hf Hf O Hf O O O O O O O Hf Hf O Ge O Ag O O Ag O O Ge Ge O Ag Ge O Ag O O", "tags": "111110011001101000000000011101110111111111001001100110110110101100000001212111111121211212121212122122221121111111212222212221112212211122221222111111111111111111", "positions_angstrom": [[1.611, 9.504, 11.483], [4.019, 6.221, 10.454], [10.189, 1.207, 14.471], [9.037, 7.164, 12.036], [4.094, 0.052, 10.476], [8.188, 0.898, 6.929], [1.486, 5.811, 5.28], [4.182, 0.225, 12.076], [2.195, 5.931, 12.464], [5.612, 6.841, 7.276], [10.018, 4.666, 8.539], [9.024, 1.08, 11.836], [1.257, 4.311, 14.378], [2.063, 1.444, 7.9], [8.786, 9.189, 10.449], [3.98, 1.221, 5.951], [5.26, 0.381, 6.522], [0.76, 6.857, 7.595], [5.217, 0.581, 8.122], [10.128, 4.132, 6.033], [8.543, 2.496, 7.255], [6.962, 6.324, 8.075], [1.515, 7.2, 6.189], [6.756, 0.891, 6.117], [4.861, 9.972, 9.231], [2.493, 6.494, 10.965], [9.58, 2.286, 10.774], [9.564, 1.951, 13.136], [9.312, 0.175, 5.954], [5.437, 4.449, 11.869], [8.481, 3.329, 10.354], [4.34, 3.572, 10.002], [3.102, 7.544, 6.403], [0.186, 9.278, 12.235], [5.246, 9.787, 12.859], [2.654, 10.302, 12.491], [6.257, 9.395, 9.835], [0.948, 5.003, 15.839], [1.489, 10.349, 10.115], [10.4, 1.692, 9.479], [6.346, 5.529, 9.398], [7.302, 2.397, 14.922], [1.259, 4.335, 5.993], [4.125, 8.691, 8.538], [1.498, 5.777, 9.895], [7.865, 5.227, 7.209], [2.407, 1.551, 6.27], [8.904, 9.988, 16.452], [2.499, 4.601, 13.35], [0.943, 5.465, 8.416], [9.067, 4.085, 7.288], [7.738, 9.171, 9.244], [8.282, 2.805, 13.717], [0.387, 9.993, 7.819], [9.136, 8.771, 11.972], [6.438, 8.623, 15.188], [1.448, 0.438, 5.574], [10.494, 2.864, 12.127], [3.74, 2.48, 16.232], [7.754, 7.709, 8.508], [4.719, 1.757, 12.228], [8.077, 10.421, 8.274], [5.116, 5.022, 10.328], [4.337, 3.21, 11.634], [0.643, 8.482, 5.636], [5.111, 9.277, 6.197], [0.287, 9.986, 6.196], [4.492, 8.036, 7.081], [2.027, 2.975, 5.536], [0.948, 0.635, 8.82], [1.867, 4.512, 7.496], [2.203, 5.976, 16.229], [8.49, 9.734, 22.182], [5.097, 6.461, 16.046], [4.61, 9.727, 23.668], [5.999, 2.693, 19.722], [10.178, 0.949, 19.605], [0.8, 2.732, 19.521], [4.235, 9.806, 16.05], [2.369, 6.508, 18.15], [6.063, 6.292, 19.779], [4.896, 8.103, 19.62], [0.656, 0.972, 23.279], [10.298, 8.029, 19.554], [7.375, 0.985, 21.898], [8.683, 4.507, 18.126], [6.16, 4.524, 17.913], [5.907, 0.98, 23.292], [4.658, 4.534, 15.994], [3.248, 6.218, 22.188], [8.133, 9.405, 13.129], [1.801, 9.72, 23.706], [3.542, 6.279, 19.967], [4.61, 6.221, 23.669], [8.769, 6.166, 20.061], [1.802, 6.217, 23.706], [8.77, 7.856, 18.166], [7.055, 6.233, 23.72], [1.805, 2.718, 23.705], [1.013, 7.926, 17.927], [4.66, 4.477, 21.704], [0.658, 7.97, 23.283], [4.656, 0.975, 21.707], [0.657, 4.47, 23.282], [2.274, 2.727, 18.078], [3.662, 9.692, 20.132], [4.613, 2.729, 23.661], [6.225, 3.488, 15.344], [7.482, 2.807, 18.346], [7.514, 6.202, 18.438], [3.497, 4.476, 17.974], [4.785, 0.911, 19.647], [3.371, 0.91, 18.117], [10.082, 4.454, 19.61], [9.903, 0.984, 21.695], [3.469, 2.77, 19.94], [9.907, 7.978, 21.699], [4.66, 7.969, 21.71], [9.86, 9.733, 23.653], [5.907, 4.48, 23.294], [8.493, 6.233, 22.188], [8.771, 9.604, 20.011], [7.378, 7.981, 21.902], [7.056, 2.731, 23.714], [7.053, 9.731, 23.711], [8.504, 1.031, 18.45], [4.837, 4.493, 19.576], [8.319, 2.274, 16.265], [2.129, 0.97, 21.891], [9.861, 6.228, 23.661], [8.721, 2.848, 20.065], [8.491, 2.734, 22.183], [3.246, 9.721, 22.189], [0.735, 9.835, 19.677], [7.722, 9.652, 18.253], [0.499, 1.219, 17.359], [9.905, 4.482, 21.698], [2.134, 7.968, 21.898], [7.378, 4.486, 21.903], [2.13, 4.469, 21.892], [0.833, 6.024, 19.498], [9.863, 2.73, 23.655], [5.909, 7.977, 23.296], [3.246, 2.721, 22.184], [5.982, 1.081, 17.628], [6.636, 9.805, 13.918], [6.119, 9.83, 19.594], [9.839, 8.032, 15.871], [6.327, 8.072, 17.801], [10.038, 5.774, 15.782], [9.5, 6.257, 13.821], [2.856, 3.456, 12.259], [2.247, 8.076, 11.058], [9.684, 1.036, 16.171], [4.504, 0.945, 16.652], [3.801, 4.718, 14.288], [1.868, 9.746, 17.086], [5.154, 8.174, 16.383], [6.612, 0.922, 14.691], [8.742, 5.255, 11.13], [0.96, 3.93, 17.094], [3.849, 7.914, 17.86]]}, "structure_after_r2SCAN": {"cell_angstrom": [10.5, 10.5, 29.0], "elements": "Si O O O O Si O Si O O O O O O O O Si O O O O Si Si O Si Si Si Si O O O O O O O O O Si O O O Si Si O O O Si O Si Si Si Si O O Si O O O O O O O Si Si O O Si Si O Si O O Hf O O O Hf O O Hf O Hf Hf Hf O O O Hf Hf Hf O O O O O O O O O O O Hf O Hf Hf O O O Hf Hf O Hf O Hf O O O O O Hf Hf O O O O O Hf O O O O Hf Hf O Hf O O O O O O O Hf Hf O Ge O Ag O O Ag O O Ge Ge O Ag Ge O Ag O O", "tags": "111110011001101000000000011101110111111111001001100110110110101100000001212111111121211212121212122122221121111111212222212221112212211122221222111111111111111111", "positions_angstrom": [[1.657, 9.508, 11.469], [4.029, 6.21, 10.464], [10.506, 1.511, 14.201], [8.951, 7.203, 11.985], [4.089, 0.062, 10.47], [8.188, 0.898, 6.929], [1.486, 5.811, 5.28], [4.207, 0.236, 12.062], [2.145, 5.996, 12.428], [5.612, 6.841, 7.276], [10.018, 4.666, 8.539], [9.182, 1.222, 11.726], [1.339, 4.373, 14.408], [2.063, 1.444, 7.9], [8.857, 9.218, 10.38], [3.98, 1.221, 5.951], [5.26, 0.381, 6.522], [0.76, 6.857, 7.595], [5.217, 0.581, 8.122], [10.128, 4.132, 6.033], [8.543, 2.496, 7.255], [6.962, 6.324, 8.075], [1.515, 7.2, 6.189], [6.756, 0.891, 6.117], [4.861, 9.972, 9.231], [2.502, 6.524, 10.928], [9.577, 2.396, 10.565], [9.798, 2.201, 12.89], [9.312, 0.175, 5.954], [5.46, 4.435, 11.845], [8.389, 3.345, 10.181], [4.331, 3.575, 9.985], [3.102, 7.544, 6.403], [0.248, 9.215, 12.223], [5.338, 9.849, 12.819], [2.701, 10.27, 12.511], [6.266, 9.402, 9.844], [1.047, 5.279, 15.752], [1.466, 10.428, 10.164], [10.375, 1.735, 9.316], [6.346, 5.533, 9.393], [7.543, 2.67, 14.632], [1.259, 4.335, 5.993], [4.125, 8.691, 8.538], [1.506, 5.792, 9.883], [7.865, 5.227, 7.209], [2.407, 1.551, 6.27], [9.274, 10.26, 16.14], [2.524, 4.688, 13.307], [0.943, 5.465, 8.416], [9.067, 4.085, 7.288], [7.743, 9.174, 9.23], [8.558, 3.103, 13.477], [0.387, 9.993, 7.819], [9.192, 8.788, 11.894], [6.76, 9.061, 15.193], [1.448, 0.438, 5.574], [10.6, 3.094, 11.78], [3.99, 2.749, 15.973], [7.754, 7.709, 8.508], [4.695, 1.777, 12.229], [8.077, 10.421, 8.274], [5.125, 5.015, 10.313], [4.332, 3.225, 11.613], [0.643, 8.482, 5.636], [5.111, 9.277, 6.197], [0.287, 9.986, 6.196], [4.492, 8.036, 7.081], [2.027, 2.975, 5.536], [0.948, 0.635, 8.82], [1.867, 4.512, 7.496], [2.311, 6.284, 15.944], [8.859, 9.984, 21.839], [5.32, 6.75, 15.646], [4.979, 9.977, 23.325], [6.32, 2.951, 19.411], [10.48, 1.203, 19.256], [1.161, 2.936, 19.303], [4.421, 10.065, 15.752], [2.623, 6.752, 17.856], [6.415, 6.51, 19.487], [5.234, 8.33, 19.295], [1.025, 1.223, 22.936], [10.593, 8.287, 19.212], [7.744, 1.235, 21.556], [8.958, 4.726, 17.825], [6.448, 4.787, 17.573], [6.276, 1.23, 22.95], [4.946, 4.801, 15.716], [3.616, 6.468, 21.845], [8.265, 9.558, 13.008], [2.17, 9.97, 23.364], [3.885, 6.53, 19.645], [4.979, 6.472, 23.327], [9.122, 6.426, 19.712], [2.171, 6.468, 23.364], [9.081, 8.096, 17.79], [7.424, 6.484, 23.378], [2.174, 2.969, 23.363], [1.312, 8.201, 17.602], [5.029, 4.728, 21.362], [1.027, 8.221, 22.941], [5.025, 1.225, 21.364], [1.026, 4.721, 22.94], [2.609, 3.002, 17.853], [4.009, 9.929, 19.797], [4.982, 2.98, 23.319], [6.489, 3.783, 15.02], [7.786, 3.041, 18.042], [7.857, 6.441, 18.114], [3.797, 4.771, 17.639], [5.12, 1.133, 19.296], [3.622, 1.153, 17.836], [10.464, 4.688, 19.199], [10.272, 1.235, 21.352], [3.804, 3.046, 19.598], [10.276, 8.229, 21.357], [5.029, 8.22, 21.367], [10.229, 9.984, 23.31], [6.276, 4.73, 22.952], [8.862, 6.484, 21.845], [9.078, 9.835, 19.654], [7.747, 8.232, 21.559], [7.425, 2.982, 23.372], [7.422, 9.982, 23.369], [8.767, 1.258, 18.134], [5.18, 4.772, 19.237], [8.558, 2.518, 15.972], [2.498, 1.22, 21.548], [10.23, 6.478, 23.318], [9.089, 3.092, 19.719], [8.86, 2.985, 21.841], [3.615, 9.971, 21.846], [1.04, 10.097, 19.325], [8.031, 9.86, 17.859], [0.775, 1.601, 17.054], [10.274, 4.732, 21.356], [2.502, 8.219, 21.555], [7.746, 4.737, 21.561], [2.498, 4.72, 21.55], [1.154, 6.346, 19.264], [10.232, 2.98, 23.312], [6.278, 8.228, 22.954], [3.614, 2.972, 21.842], [6.214, 1.342, 17.3], [6.801, 10.056, 13.752], [6.443, 10.078, 19.226], [10.365, 8.377, 15.444], [6.598, 8.241, 17.553], [10.122, 6.001, 15.698], [9.464, 6.389, 13.778], [2.867, 3.505, 12.26], [2.309, 8.116, 10.978], [9.972, 1.338, 15.876], [4.723, 1.194, 16.347], [3.872, 4.904, 14.148], [2.093, 10.019, 16.667], [5.38, 8.416, 16.144], [6.812, 1.226, 14.378], [8.668, 5.283, 11.034], [1.144, 4.416, 17.201], [4.13, 8.151, 17.554]]}, "run_times": ["melt and quench of 2 cells with the learned potential PET-MAD, 64 runs (162 atoms): 2,078 to 6,622 s each on 4 vCPUs (AMD EPYC, Intel Xeon).", "r²SCAN relaxation, 127 runs (162 atoms): 109 to 910 s each on 16 vCPUs (AMD EPYC, Intel Xeon).", "HSE06 single point, 3 runs (162 atoms): 580 to 706 s each on 16 vCPUs (AMD EPYC)."]}